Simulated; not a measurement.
{"property": "core-level binding energies and their shifts (XPS)", "surface": "amorphous Si₃N₄ with 4.3 NH₂ and 4.3 NH per nm²", "species": "TaCl5 (tantalum pentachloride), adsorbed whole. Its Ta is bonded to 1 N of the surface. It accepts 4 hydrogen bonds. Within the slab 1 N–H bond opened and 1 N–H bond formed.", "structure_from": "r²SCAN+rVV10 in our DFT code relaxed it, after a search with a learned potential. It's the lowest structure found in which the adsorbate stays whole, and its reactions, which may lead lower, weren't searched for. In that functional it lies at -1.99 eV from the clean slab and the free adsorbate.", "series": ["Core levels after adsorption of compounds of Ta on amorphous Si₃N₄ with 4.3 NH₂ and 4.3 NH per nm², changing the ligands", "Core levels after adsorption of the compounds MCl5 on amorphous Si₃N₄ with 4.3 NH₂ and 4.3 NH per nm², changing the central atom M"], "slab": "The slab was cut from a glass that learned NEP potentials quenched from the melt, and that r²SCAN+rVV10 relaxed to zero stress. Its lower part is held, and the cut bonds there are capped with H. The learned PET-MAD-S 1.6 annealed both the glass and the slab's top, and r²SCAN+rVV10 then chose among several forms. Here its cell has 31 Si, 46 N, 28 H, Ta and 5 Cl in all, on 1.16 nm², which makes 0.86 of the added species per nm². This is one patch of 1.2 nm² of one glass, whose sites differ from each other and from other patches'. Its top has tetrahedra that share an edge, which may be unusually reactive. The clean face is metastable, as a rearranged form of a slab of 105 atoms lies about 2.9 eV lower in r²SCAN+rVV10.", "definition": "A binding energy is the energy that takes one electron out of that atom's core shell, with the other electrons relaxed and the nuclei held, as in the main line of an X-ray photoelectron spectrum (XPS). It counts from the clean face's vacuum level, with the substrate's own lines held where they are on the clean face, as spectra are aligned in practice. A measured spectrum counts from the sample's Fermi level, and so lies several eV lower, so it's the distances between the lines here, the substrate's included, that compare with one. A shift is this line less the other, so that a positive one is a higher binding energy. Its initial-state part is the change in the depth of the shell's Kohn–Sham level without a hole, and its final-state part is the rest, which is negative where the hole is better screened. Satellites, multiplets and vibrations are left out.", "method": "Plane-wave PAW DFT in VASP 6.6.1, in r²SCAN, HSE06 and PBEsol, all on that one structure, with a cutoff of 450 eV, real-space projectors, Gaussian smearing of 0.05 eV, the Γ point, and the Coulomb kernel cut off across the vacuum. The PAW files are Si_GW, N_GW, H, Ta_pv and Cl_GW. Each energy is the difference of two self-consistent total energies, with and without the hole (ΔSCF). The hole is spherical and has no spin, and the rest of the core is frozen. The runs have no spin. The electron leaves the slab. Our own classical correction turns the thin slab, with a hole in every cell, into a thick solid with one hole. It treats the hole as a charge in a layered dielectric (after Komsa and Pasquarello, Phys. Rev. Lett. 110, 095505, 2013), whose permittivity is the slab's own answer to a field in r²SCAN. With a hole the bands' fillings are held, with few or no empty bands, so VASP's warnings of too few bands and of their order are expected. The energy is minimised until a step gains under 3 meV, or for at most 16 steps (twice, if those still gain over 30), in PBEsol from the ground state's orbitals, and then in each other functional from the last one's. That aims at the state which grows out of the ground state, though where the hole pulls an empty level down, electrons can drift into it. Charges are Bader's, from critic2, and count the hole's own. They're only a rough guide to a shift, since a hole makes its atom's basin swell, and the border between two atoms of one element moves easily. So a species' gain of Bader electrons overstates what the hole draws from the slab, most of all where its atom is bonded to the surface. A bond here is a distance within about 0.4 Å of the sum of two covalent radii.", "scale": "The calculation gives only differences, so each functional is made to match one measured line of each element, which no shift depends on: Ta 4f7/2 at 21.6 eV from the Fermi level in tantalum (as given by the X-Ray Data Booklet), with HSE06 made to match r²SCAN on TaCl5 gas instead; Cl 2p3/2 at 207.39 eV in HCl gas (as given by Beach, 1985); N 1s at 405.52 eV in NH3 gas (as given by Jana and Herbert, 2023); Si 2p3/2 at 107.1 eV in SiH4 gas (our estimate from the 107.3 eV that Ozaki et al., 2016 give for Si 2p, which we take for the doublet's centre). ", "known_errors": "Our lab check was on OH, water and small molecules on oxides, half of them on TiO₂. r²SCAN missed 14 measured shifts between two lines of one element in one sample by 0.30 eV on average, or 11% of their mean size (HSE06 by 0.31 eV and PBEsol by 0.29 eV), and by 1.1 at most, and had the right sign in 14 of the 14 of 0.2 eV or more. It missed 4 distances between lines of unlike elements by 0.34 eV on average, or 0.16% (HSE06 by 0.26 eV and PBEsol by 0.53 eV), and by 0.5 at most. That met our own marks. It had no case like this one, with such a species on this sort of substrate, so these values' errors may be larger. A transition metal's own line in a compound is less sure: r²SCAN missed 6 measured shifts of Ti, Cr, Fe and Co between gases by 0.45 eV on average, or 18% (HSE06 by 0.30 eV). The scale of Ta is set in a metallic crystal, and carries over to other materials less well. On such scales r²SCAN's binding energies of gases were off from measurements by -0.1 to +0.1 eV for Sn, -1.2 to -0.3 eV for Ti, -1.1 to -0.3 eV for Cr, +0.3 to +0.4 eV for Fe and +0.2 to +0.9 eV for Co (at most 0.3%), and no other element was tested. A distance between such a line and another element's has that error too, and shifts between like compounds should be surer. On the molecules by which we chose the PAW files, r²SCAN's shifts differed on average from those of all-electron PySCF, whose whole core relaxes, by 0.19 eV for Ta (6%; 3 molecules; 0.07 eV in the final-state part alone), 0.09 eV for Cl (3%; 7 molecules; 0.03 eV in the final-state part alone), 0.04 eV for N (1%; 8 molecules; 0.02 eV in the final-state part alone) and 0.18 eV for Si (7%; 6 molecules; 0.11 eV in the final-state part alone). In tests on a few insulators and semiconductors, a line moved by 0.03 eV on average and 0.16 at most with the holes twice as far apart, at the same coverage (21 holes, in PBEsol); by 0.03 eV on average and 0.10 at most with a thicker slab (9 holes, in PBEsol); by 0.01 eV on average and 0.08 at most with a finer k-mesh (15 holes, in PBEsol); by 0.03 eV on average and 0.13 at most with a cutoff of 600 eV and exact projectors (9 holes, in r²SCAN). Between our thin slabs of one compound, the distance of the substrate's own lines from each other varies by up to about 0.4 eV (0.7 in SrTiO₃). No shift of a surface species from a free molecule was checked against measurements, and such a one also has the error of the face's vacuum level. The lines are for this coverage, and include the field of the species in the other cells. In three PBEsol tests outside metals, a quarter of the coverage moved a line by 0.14 to 0.37 eV, or 14 to 27% of the species' change to the vacuum level. A line also depends on its structure: bonds 0.02 Å shorter moved one molecule's Hf 4f by 0.22 eV.", "substrate": {"about": "Its own lines are of a hole on one atom near the clean slab's middle, which is only 5 Å under its outermost atoms, moved by their initial-state shifts to the mean of that element's atoms there.", "binding_energy_eV": {"Si 2p3/2": {"r²SCAN": 105.23, "HSE06": 105.27, "PBEsol": 105.11}, "N 1s": {"r²SCAN": 401.02, "HSE06": 401.07, "PBEsol": 401.17}}, "standard_deviation_of_those_atoms'_levels_in_r²SCAN_eV": {"Si": 0.29, "N": 0.36}, "electronic_permittivity_in_the_slab's_middle_in_r²SCAN": 4.1, "change_of_the_vacuum_level_from_the_clean_face's_in_r²SCAN_eV": 1.87}, "lines": [{"line": "Ta 4f7/2", "atom": "Ta1", "which_is": "Ta in TaCl5, bonded to 5 Cl, and to N of the surface", "atoms_like_it_with_itself": 1, "bond_lengths_ang": {"Cl": [2.31, 2.34, 2.36, 2.43, 2.45], "surface N": [2.02]}, "height_over_the_clean_face's_outermost_heavy_atom_ang": 0.9, "doubt": "Its energy was slow to settle, probably as electrons drifted into a level that the hole pulls down. So every functional's value may include some or all of that transfer, and a measured line may be split, or lie higher. ", "binding_energy_eV": {"r²SCAN": 30.39, "HSE06": 30.46, "PBEsol": 29.78}, "shifts": [{"from": "free TaCl5's Ta bonded to 5 Cl", "eV": {"r²SCAN": -3.46, "HSE06": -3.38, "PBEsol": -3.47}, "initial-state_part_in_r²SCAN_eV": -2.1, "final-state_part_in_r²SCAN_eV": -1.36}], "in_r²SCAN": {"bader_charge_without_and_with_the_hole_e": [2.58, 2.27], "species'_gain_of_bader_electrons_with_the_hole": 0.43, "correction_for_the_hole's_images_already_included_eV": 2.66}}, {"line": "Cl 2p3/2", "atom": "Cl2", "which_is": "Cl in TaCl5, bonded to Ta", "atoms_like_it_with_itself": 5, "bond_lengths_ang": {"Ta": [2.45]}, "hydrogen_bonds": ["accepted from N, 2.17 Å from the H"], "height_over_the_clean_face's_outermost_heavy_atom_ang": 1.0, "binding_energy_eV": {"r²SCAN": 202.56, "HSE06": 202.58, "PBEsol": 202.6}, "shifts": [{"from": "free TaCl5's Cl bonded to Ta (the mean of 5 such atoms, at 205.97 eV in r²SCAN, which lie from 205.54 to 206.26)", "eV": {"r²SCAN": -3.41, "HSE06": -3.42, "PBEsol": -3.37}, "initial-state_part_in_r²SCAN_eV": -2.44, "final-state_part_in_r²SCAN_eV": -0.97}], "in_r²SCAN": {"bader_charge_without_and_with_the_hole_e": [-0.64, 0.04], "species'_gain_of_bader_electrons_with_the_hole": 0.16, "range_of_the_like_atoms'_initial-state_shifts_from_this_one_eV": [-0.28, 0.37], "correction_for_the_hole's_images_already_included_eV": 2.71}}, {"line": "N 1s", "atom": "N3", "which_is": "surface N bonded to H and Si, and to Ta of the species", "atoms_like_it_with_itself": 1, "bond_lengths_ang": {"H": [1.02], "Si": [1.73], "species Ta": [2.02]}, "height_over_the_clean_face's_outermost_heavy_atom_ang": -1.1, "binding_energy_eV": {"r²SCAN": 401.18, "HSE06": 401.24, "PBEsol": 401.28}, "shifts": [{"from": "the substrate's own line", "eV": {"r²SCAN": 0.16, "HSE06": 0.17, "PBEsol": 0.11}, "initial-state_part_in_r²SCAN_eV": 0.38, "final-state_part_in_r²SCAN_eV": -0.22}], "in_r²SCAN": {"bader_charge_without_and_with_the_hole_e": [-1.69, -1.44], "correction_for_the_hole's_images_already_included_eV": 2.57}}, {"line": "N 1s", "atom": "N4", "which_is": "surface N bonded to 3 H and Si", "atoms_like_it_with_itself": 1, "bond_lengths_ang": {"H": [1.02, 1.02, 1.08], "Si": [1.81]}, "hydrogen_bonds": ["donated to N, 1.65 Å from the H", "donated to Cl, 2.17 Å from the H", "donated to Cl, 2.51 Å from the H"], "height_over_the_clean_face's_outermost_heavy_atom_ang": -0.9, "binding_energy_eV": {"r²SCAN": 403.77, "HSE06": 403.84, "PBEsol": 403.64}, "shifts": [{"from": "the substrate's own line", "eV": {"r²SCAN": 2.75, "HSE06": 2.76, "PBEsol": 2.48}, "initial-state_part_in_r²SCAN_eV": 2.01, "final-state_part_in_r²SCAN_eV": 0.74}], "in_r²SCAN": {"bader_charge_without_and_with_the_hole_e": [-1.56, -1.49], "correction_for_the_hole's_images_already_included_eV": 2.51}}], "agreement_of_the_functionals": {"shifts_whose_sign_they_agree_on": 4, "shifts_whose_sign_they_disagree_on": 0, "their_mean_span": "0.12 eV, or 5% of the shifts' mean size"}, "clean_face's_top_atoms'_binding_energies_in_r²SCAN_eV": ["N bonded to 2 H and Si, 1.0 Å deep: 402.50", "N bonded to H and 2 Si, 2.2 Å deep: 401.38", "N bonded to 3 Si, 3.2 Å deep: 400.43", "N bonded to 3 Si, 3.0 Å deep: 401.13"], "structure": {"about": "In Å, with z along the outward normal. The atoms with lines are numbered, and the rest of the species and the slab's nearest atoms follow.", "cell_ang": [[10.728, 0.0, 0.0], [0.593, 10.854, 0.0], [0.0, 0.0, 22.0]], "atoms": ["Ta1 0.00 0.00 0.00", "Cl2 1.88 1.56 0.15", "N3 0.52 -0.30 -1.93", "N4 3.31 -0.49 -1.73", "Cl -1.29 1.89 -0.82", "Cl -0.57 0.62 2.18", "Cl 1.43 -1.74 0.71", "Cl -1.76 -1.49 -0.17", "H 2.97 0.38 -1.31", "H 0.90 0.56 -2.32", "H 2.66 -1.22 -1.42", "H 4.25 -0.75 -1.25", "Si 0.59 -1.51 -3.16", "Si 3.61 -0.60 -3.51", "H -1.00 0.79 -3.11", "H -3.70 1.53 -1.14", "H 0.65 3.61 -1.31", "N 4.67 -1.98 -3.47", "N 5.64 -1.56 -0.88", "H 2.95 2.28 -2.26", "H 6.29 -1.00 -0.34", "N 1.97 -0.87 -4.27", "N 4.63 0.80 -3.86", "N -1.10 -2.04 -3.48", "N -1.22 0.49 -4.06", "N 1.52 -2.90 -2.79", "H 5.39 -2.38 -0.33", "H 1.37 -3.47 -1.97", "Si 6.19 -1.94 -2.48", "H 1.76 4.74 -0.87", "N 7.23 -3.36 -2.41", "N -4.56 1.53 -1.68"]}, "run_times": ["the ground state of a slab in VASP, in PBEsol and then r²SCAN and then HSE06, with its answer to a field (111 atoms): 665 s on 16 vCPUs (AMD EPYC).", "a core hole of a slab in VASP, in PBEsol and then r²SCAN and then HSE06, 4 runs (111 atoms): 470 to 666 s each on 16 vCPUs (AMD EPYC)."]}